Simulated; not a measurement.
{"material": "amorphous Sc₂Zr₂O₇ on monolayer WSe₂", "family": "amorphous insulators on monolayer channels", "design": {"channel": "WSe2", "host": "Sc", "guest": "Zr", "share": 0.5, "nitrogen": 0}, "what": "one periodic stack of amorphous Sc₂Zr₂O₇ and monolayer WSe₂, with two interfaces", "formula": "Sc22W12Zr22H8O81Se24", "method": "A stack is periodic, with one perfect trigonal prismatic sheet of 12 formula units between the two faces of a film of the insulator. The film was melted and quenched alone by the learned potential PET-MAD, with every mass set to 25 u, and four hydrogens on each face, which extra anions balance (two H₂O in an oxide). Restraints kept it within 21 Å, the anions apart, and each hydrogen on an anion near its face. That potential, with D3's dispersion, laid the sheet on the film and set the stack's height. Then r²SCAN+rVV10 relaxed its atoms for up to about eight steps at Γ, and r²SCAN at one other k-point lined up the sheet and the film's middle by the potentials at their atoms. The insulator's edges are medians over 6 cells of the glass alone, which PET-MAD quenched and r²SCAN relaxed. They are from PBE0 with 1/ε∞ of exact exchange, in one snapshot of PET-MAD's zero-point and 300 K vibrations. The sheet is cut from the 2H crystal, as r²SCAN+rVV10 relaxes that. Its edges are the free sheet's in HSE06, each moved as spin–orbit coupling moves r²SCAN's. The code is our DFT code, but for the crystal, the spin–orbit shifts and the glass's ε∞, which are VASP's.", "check_against_measurements": {"summary": "This method failed its check, against 20 barriers for holes by photoemission on MoS₂ and WS₂ of one or more layers. A change of insulator was 1.31 eV off (root mean square), where 0.5 was allowed and predicting no change gives 1.28. The values were 1.0 eV off, and the worst, one each of TiO₂ and ZnO, 2.5 eV. Three changes of channel on silica were 0.95 eV off, against 0.57. Six conduction edges by internal photoemission were from 0.4 eV too low to 1.4 eV too high. These figures are from before hydrogen was tethered to the anions in the melt. The channel's gap, which the barrier for electrons subtracts, is unchecked, as are the density, the permittivity and the bonds.", "properties": {}}, "caveats": ["The barriers rest on the dipoles of the film's faces, which the potential and the assumed amount of hydrogen set, and the standard errors leave that out. The potential feels no long-range field, and nothing keeps a film unpolarised. So a stack's barriers are for the film's middle, between faces whose own can differ by 2 eV. An insulator that is grown on a sheet may meet it quite differently, and its screening of the sheet's gap isn't included.", "A stack has a gap if r²SCAN gives it over 0.3 eV at its one k-point. The others are averaged in, and the mean is unsound if they are the majority.", "By our own rule, a cell is partly crystallised if its cations' strongest Bragg peak is over half a perfect crystal's. Glassy ones have 0.15 to 0.4 of it, and some lie between.", "The hybrid's gaps of these glasses can miss those of real films by about 2 eV either way. Silica's is 9.9 eV against a measured 8.9 (Afanas'ev and Stesmans, 2000).", "The quick quench leaves defects in some films, such as molecules of water, or silicon with under four anions."], "this_stack": {"electron_barrier_ev": 1.602, "hole_barrier_ev": 2.429, "r2scan_gap_at_one_k_point_ev": 2.195}, "mean_of_all_stacks": {"electron_barrier_ev": 1.65, "hole_barrier_ev": 2.384, "percent_with_a_gap": 100.0}, "partly_crystallised": false, "strongest_bragg_peak_of_the_cations": 0.314, "closest_pair_across_without_hydrogen": {"atoms": "Se–O", "angstrom": 2.81}, "hydrogens_on_no_anion": 0, "oxygens_with_two_or_more_hydrogens": 0, "quench_ps": 14.1, "structure_from_learned_potential": {"lattice_angstrom": [[11.424, 0.0, 0.0], [-5.712, 9.894, 0.0], [0.0, 0.0, 22.845]], "sites_fractional": [["W", 0.1339, 0.6464, 0.0773], ["Se", 0.7995, 0.3139, 0.0045], ["Se", 0.7992, 0.312, 0.1505], ["W", 0.3022, 0.9791, 0.0758], ["Se", 0.9646, 0.6425, 0.0053], ["Se", 0.9672, 0.6475, 0.1505], ["W", 0.1327, 0.1471, 0.0754], ["Se", 0.7986, 0.8116, 0.0041], ["Se", 0.7981, 0.8137, 0.148], ["W", 0.2992, 0.4802, 0.0767], ["Se", 0.9665, 0.1474, 0.0029], ["Se", 0.9661, 0.1455, 0.1488], ["W", 0.4658, 0.8136, 0.0764], ["Se", 0.133, 0.4797, 0.0042], ["Se", 0.1328, 0.4794, 0.1498], ["W", 0.4659, 0.3131, 0.0775], ["Se", 0.1325, 0.9775, 0.0041], ["Se", 0.1362, 0.9811, 0.1464], ["W", 0.6302, 0.6457, 0.0773], ["Se", 0.3009, 0.3143, 0.0038], ["Se", 0.2977, 0.3118, 0.1489], ["W", 0.799, 0.981, 0.0756], ["Se", 0.4659, 0.6467, 0.0037], ["Se", 0.4645, 0.647, 0.1497], ["W", 0.6331, 0.1465, 0.0768], ["Se", 0.2992, 0.8115, 0.0031], ["Se", 0.3005, 0.8139, 0.1497], ["W", 0.7985, 0.4789, 0.0784], ["Se", 0.4676, 0.1483, 0.0034], ["Se", 0.4662, 0.1458, 0.1496], ["W", 0.966, 0.8115, 0.0767], ["Se", 0.6318, 0.48, 0.0063], ["Se", 0.6315, 0.4801, 0.1508], ["W", 0.9659, 0.3131, 0.0768], ["Se", 0.6323, 0.9804, 0.0031], ["Se", 0.6332, 0.9797, 0.1494], ["O", 0.3393, 0.8581, 0.3681], ["O", 0.9044, 0.1432, 0.7524], ["O", 0.5538, 0.4915, 0.4015], ["O", 0.0641, 0.2475, 0.655], ["O", 0.5325, 0.1242, 0.3045], ["O", 0.446, 0.0821, 0.5765], ["O", 0.611, 0.8082, 0.3953], ["O", 0.911, 0.301, 0.5924], ["O", 0.9186, 0.9364, 0.8151], ["O", 0.1669, 0.1576, 0.7608], ["O", 0.1797, 0.1117, 0.8879], ["O", 0.1283, 0.5587, 0.5551], ["Zr", 0.1658, 0.575, 0.7981], ["Zr", 0.8508, 0.1154, 0.6677], ["O", 0.4266, 0.4531, 0.2822], ["O", 0.5673, 0.6414, 0.6654], ["O", 0.2196, 0.4284, 0.3708], ["O", 0.3311, 0.7033, 0.8456], ["O", 0.9134, 0.7532, 0.5894], ["O", 0.2824, 0.674, 0.4547], ["Zr", 0.3732, 0.3796, 0.3648], ["Sc", 0.6222, 0.2195, 0.7642], ["Zr", 0.0552, 0.133, 0.8371], ["Zr", 0.9968, 0.6354, 0.5632], ["O", 0.6525, 0.9917, 0.6274], ["Zr", 0.5093, 0.6417, 0.5745], ["Zr", 0.8727, 0.5451, 0.8528], ["Sc", 0.6986, 0.4677, 0.4566], ["Sc", 0.6949, 0.1767, 0.3503], ["O", 0.6972, 0.1408, 0.5234], ["Sc", 0.542, 0.4389, 0.6618], ["O", 0.5295, 0.4704, 0.5791], ["O", 0.0474, 0.6578, 0.7785], ["Sc", 0.8807, 0.5566, 0.7225], ["O", 0.8214, 0.9502, 0.4812], ["Zr", 0.8901, 0.3138, 0.5001], ["O", 0.8159, 0.6317, 0.7918], ["Sc", 0.0741, 0.177, 0.5684], ["O", 0.4801, 0.4958, 0.871], ["O", 0.6979, 0.4432, 0.8921], ["Sc", 0.6881, 0.6858, 0.3743], ["Sc", 0.1647, 0.8155, 0.6882], ["O", 0.6352, 0.0585, 0.7963], ["Zr", 0.0746, 0.4467, 0.6362], ["O", 0.1195, 0.3346, 0.8169], ["O", 0.412, 0.7312, 0.6133], ["O", 0.5349, 0.2569, 0.6839], ["O", 0.283, 0.7407, 0.7309], ["Zr", 0.2349, 0.0037, 0.5617], ["O", 0.1972, 0.8101, 0.5947], ["O", 0.7704, 0.0481, 0.3182], ["Sc", 0.9178, 0.291, 0.8086], ["O", 0.3259, 0.1186, 0.4851], ["O", 0.9686, 0.7857, 0.7028], ["O", 0.5423, 0.8018, 0.768], ["O", 0.0039, 0.7544, 0.8781], ["O", 0.3228, 0.1871, 0.3585], ["O", 0.8544, 0.476, 0.5143], ["Sc", 0.9035, 0.495, 0.3573], ["O", 0.8994, 0.3394, 0.316], ["Sc", 0.3923, 0.331, 0.521], ["O", 0.364, 0.3363, 0.7039], ["Sc", 0.3121, 0.7482, 0.545], ["Sc", 0.4093, 0.6709, 0.6972], ["Zr", 0.4649, 0.8377, 0.4248], ["Zr", 0.559, 0.0982, 0.6465], ["O", 0.0496, 0.7688, 0.4958], ["O", 0.8891, 0.0325, 0.5929], ["O", 0.0056, 0.4722, 0.8578], ["Zr", 0.3395, 0.0205, 0.3288], ["O", 0.56, 0.3139, 0.4981], ["Zr", 0.4268, 0.8939, 0.7931], ["O", 0.7986, 0.3856, 0.7843], ["O", 0.7348, 0.3619, 0.399], ["Sc", 0.0199, 0.8292, 0.323], ["O", 0.2593, 0.2026, 0.5795], ["O", 0.9687, 0.9309, 0.2571], ["O", 0.3485, 0.9087, 0.4904], ["Zr", 0.014, 0.2975, 0.3693], ["Sc", 0.1753, 0.107, 0.4294], ["O", 0.5668, 0.0482, 0.4187], ["Sc", 0.822, 0.0002, 0.3977], ["O", 0.1508, 0.936, 0.3907], ["O", 0.1942, 0.9215, 0.2751], ["Sc", 0.9945, 0.8198, 0.7914], ["O", 0.2249, 0.008, 0.6547], ["Zr", 0.509, 0.1177, 0.4892], ["O", 0.0722, 0.0122, 0.5158], ["O", 0.7134, 0.779, 0.5707], ["O", 0.2632, 0.492, 0.6568], ["Sc", 0.2139, 0.4675, 0.4641], ["O", 0.0612, 0.2952, 0.506], ["O", 0.7826, 0.6773, 0.4537], ["Zr", 0.3249, 0.1414, 0.7213], ["Sc", 0.3027, 0.0565, 0.8507], ["O", 0.3664, 0.5174, 0.5196], ["O", 0.2107, 0.9456, 0.775], ["O", 0.8156, 0.61, 0.3211], ["Sc", 0.4712, 0.6472, 0.8342], ["O", 0.0537, 0.4302, 0.7299], ["O", 0.7878, 0.9122, 0.7047], ["O", 0.4425, 0.0105, 0.7152], ["O", 0.0497, 0.6815, 0.3618], ["O", 0.6554, 0.8132, 0.8639], ["O", 0.03, 0.1303, 0.385], ["O", 0.0105, 0.5882, 0.6519], ["O", 0.7357, 0.2066, 0.6905], ["O", 0.3946, 0.9596, 0.8665], ["O", 0.0177, 0.4398, 0.4272], ["O", 0.3306, 0.5358, 0.7673], ["O", 0.643, 0.7102, 0.2847], ["Sc", 0.1736, 0.7807, 0.4258], ["O", 0.5254, 0.8192, 0.5138], ["Zr", 0.8905, 0.8261, 0.5113], ["O", 0.2814, 0.3144, 0.4488], ["Zr", 0.7502, 0.9582, 0.7941], ["O", 0.7405, 0.5596, 0.6726], ["Zr", 0.7076, 0.9684, 0.545], ["Sc", 0.7875, 0.9053, 0.2758], ["O", 0.8422, 0.1872, 0.4221], ["O", 0.8562, 0.863, 0.3534], ["O", 0.8741, 0.1265, 0.8593], ["O", 0.4434, 0.1933, 0.7973], ["Zr", 0.1968, 0.3436, 0.7295], ["Zr", 0.7901, 0.7579, 0.6583], ["H", 0.0419, 0.9725, 0.2294], ["H", 0.7557, 0.5775, 0.2877], ["H", 0.5597, 0.6311, 0.2714], ["H", 0.3808, 0.4194, 0.2454], ["H", 0.4068, 0.404, 0.8696], ["H", 0.6206, 0.4557, 0.8835], ["H", 0.9823, 0.7959, 0.9098], ["H", 0.711, 0.8177, 0.8966]]}, "structure_after_r2scan": {"lattice_angstrom": [[11.424, 0.0, 0.0], [-5.712, 9.894, 0.0], [0.0, 0.0, 22.845]], "sites_fractional": [["W", 0.0954, 0.6077, 0.0765], ["Se", 0.76, 0.2748, 0.003], ["Se", 0.7596, 0.2731, 0.1504], ["W", 0.2623, 0.9396, 0.0754], ["Se", 0.9259, 0.604, 0.0044], ["Se", 0.9279, 0.6065, 0.1497], ["W", 0.0929, 0.1075, 0.0765], ["Se", 0.759, 0.7722, 0.004], ["Se", 0.7614, 0.7753, 0.1496], ["W", 0.2602, 0.441, 0.0776], ["Se", 0.9273, 0.1079, 0.003], ["Se", 0.9256, 0.1082, 0.1494], ["W", 0.4266, 0.7746, 0.0764], ["Se", 0.0948, 0.4404, 0.0035], ["Se", 0.0928, 0.4407, 0.1501], ["W", 0.4252, 0.2733, 0.0783], ["Se", 0.0931, 0.9404, 0.0038], ["Se", 0.0969, 0.9391, 0.147], ["W", 0.5922, 0.6069, 0.0779], ["Se", 0.2606, 0.2753, 0.0044], ["Se", 0.2578, 0.2727, 0.1509], ["W", 0.7601, 0.9413, 0.0761], ["Se", 0.4267, 0.6071, 0.004], ["Se", 0.4263, 0.6091, 0.1505], ["W", 0.5941, 0.1081, 0.0764], ["Se", 0.2609, 0.7728, 0.0019], ["Se", 0.2608, 0.7746, 0.1498], ["W", 0.7585, 0.439, 0.0774], ["Se", 0.4277, 0.11, 0.0033], ["Se", 0.4265, 0.1051, 0.15], ["W", 0.9267, 0.7726, 0.0765], ["Se", 0.59, 0.4391, 0.006], ["Se", 0.5931, 0.4403, 0.1514], ["W", 0.9262, 0.2745, 0.0764], ["Se", 0.5934, 0.9413, 0.0028], ["Se", 0.5939, 0.9412, 0.1497], ["O", 0.3358, 0.8597, 0.3687], ["O", 0.9162, 0.1514, 0.7535], ["O", 0.5644, 0.5083, 0.3981], ["O", 0.0756, 0.2541, 0.6559], ["O", 0.5367, 0.1326, 0.3019], ["O", 0.4672, 0.1079, 0.5777], ["O", 0.6182, 0.8342, 0.3998], ["O", 0.9151, 0.3081, 0.5967], ["O", 0.93, 0.9439, 0.8146], ["O", 0.1778, 0.1638, 0.7619], ["O", 0.1824, 0.108, 0.8893], ["O", 0.1367, 0.5636, 0.5565], ["Zr", 0.1782, 0.5829, 0.7986], ["Zr", 0.862, 0.1244, 0.6687], ["O", 0.4231, 0.4506, 0.2805], ["O", 0.5782, 0.6492, 0.6659], ["O", 0.2354, 0.4458, 0.3722], ["O", 0.343, 0.71, 0.8463], ["O", 0.9215, 0.757, 0.5892], ["O", 0.2887, 0.6852, 0.4568], ["Zr", 0.3818, 0.3889, 0.3643], ["Sc", 0.6318, 0.225, 0.7673], ["Zr", 0.0652, 0.1395, 0.8379], ["Zr", 0.0041, 0.6397, 0.5633], ["O", 0.6643, 0.0043, 0.6269], ["Zr", 0.5226, 0.6508, 0.5757], ["Zr", 0.8866, 0.5574, 0.8554], ["Sc", 0.7236, 0.4856, 0.4487], ["Sc", 0.703, 0.191, 0.3467], ["O", 0.7113, 0.146, 0.5202], ["Sc", 0.5536, 0.4471, 0.6632], ["O", 0.5442, 0.4788, 0.5798], ["O", 0.0607, 0.6667, 0.7764], ["Sc", 0.8904, 0.5587, 0.7244], ["O", 0.8388, 0.9642, 0.4809], ["Zr", 0.9073, 0.3222, 0.5037], ["O", 0.8312, 0.6412, 0.793], ["Sc", 0.0908, 0.1801, 0.5721], ["O", 0.4955, 0.5048, 0.8712], ["O", 0.7147, 0.4674, 0.8968], ["Sc", 0.6831, 0.7086, 0.3812], ["Sc", 0.1731, 0.8185, 0.6885], ["O", 0.646, 0.0647, 0.7994], ["Zr", 0.0857, 0.4539, 0.6373], ["O", 0.1311, 0.3424, 0.8177], ["O", 0.4212, 0.7371, 0.6142], ["O", 0.5487, 0.2679, 0.6874], ["O", 0.296, 0.7498, 0.7311], ["Zr", 0.2566, 0.0164, 0.5626], ["O", 0.2053, 0.8168, 0.5937], ["O", 0.7695, 0.0558, 0.3186], ["Sc", 0.9292, 0.2993, 0.8106], ["O", 0.341, 0.132, 0.4848], ["O", 0.9816, 0.7983, 0.7027], ["O", 0.5535, 0.8087, 0.7687], ["O", 0.0233, 0.7643, 0.8782], ["O", 0.3288, 0.1935, 0.3601], ["O", 0.8639, 0.4794, 0.5125], ["Sc", 0.8898, 0.5132, 0.3242], ["O", 0.9151, 0.353, 0.3102], ["Sc", 0.41, 0.3429, 0.5201], ["O", 0.375, 0.3433, 0.7054], ["Sc", 0.3213, 0.7547, 0.5463], ["Sc", 0.4214, 0.6787, 0.6981], ["Zr", 0.4655, 0.8553, 0.4279], ["Zr", 0.5728, 0.1109, 0.6488], ["O", 0.0524, 0.7662, 0.4942], ["O", 0.9008, 0.039, 0.5942], ["O", 0.0191, 0.4829, 0.8578], ["Zr", 0.3472, 0.0293, 0.33], ["O", 0.579, 0.3322, 0.4895], ["Zr", 0.4381, 0.9012, 0.7943], ["O", 0.8083, 0.393, 0.7875], ["O", 0.7489, 0.3953, 0.3802], ["Sc", 0.0224, 0.8461, 0.3194], ["O", 0.2794, 0.2137, 0.5802], ["O", 0.9732, 0.9596, 0.2578], ["O", 0.3676, 0.9248, 0.4949], ["Zr", 0.0274, 0.3235, 0.3695], ["Sc", 0.1852, 0.1163, 0.4301], ["O", 0.5653, 0.0675, 0.4147], ["Sc", 0.8379, 0.0244, 0.3985], ["O", 0.1498, 0.9386, 0.392], ["O", 0.2, 0.9357, 0.2761], ["Sc", 0.0079, 0.8287, 0.7918], ["O", 0.2429, 0.0159, 0.6558], ["Zr", 0.526, 0.136, 0.4897], ["O", 0.0885, 0.0176, 0.5181], ["O", 0.726, 0.7882, 0.5704], ["O", 0.2742, 0.4984, 0.658], ["Sc", 0.2265, 0.4737, 0.4664], ["O", 0.077, 0.3014, 0.5141], ["O", 0.7909, 0.6908, 0.4527], ["Zr", 0.3365, 0.1489, 0.7232], ["Sc", 0.3115, 0.0605, 0.8526], ["O", 0.3832, 0.5288, 0.5198], ["O", 0.224, 0.9528, 0.7761], ["O", 0.8483, 0.6524, 0.2878], ["Sc", 0.483, 0.655, 0.8344], ["O", 0.0642, 0.4378, 0.7305], ["O", 0.7966, 0.9198, 0.7051], ["O", 0.4591, 0.0225, 0.7178], ["O", 0.0311, 0.6774, 0.3595], ["O", 0.6679, 0.8183, 0.8638], ["O", 0.042, 0.1527, 0.3866], ["O", 0.0215, 0.5968, 0.6528], ["O", 0.747, 0.214, 0.6942], ["O", 0.4044, 0.9643, 0.8679], ["O", 0.0404, 0.4457, 0.4362], ["O", 0.3418, 0.5432, 0.7681], ["O", 0.6389, 0.7153, 0.2901], ["Sc", 0.1631, 0.7712, 0.4214], ["O", 0.5359, 0.8273, 0.5155], ["Zr", 0.904, 0.8355, 0.5116], ["O", 0.2931, 0.3244, 0.4494], ["Zr", 0.7613, 0.9654, 0.7949], ["O", 0.7524, 0.5694, 0.6755], ["Zr", 0.7191, 0.9748, 0.5456], ["Sc", 0.7854, 0.9145, 0.2773], ["O", 0.8484, 0.207, 0.4195], ["O", 0.8562, 0.874, 0.3534], ["O", 0.8867, 0.135, 0.8603], ["O", 0.4531, 0.1984, 0.7998], ["Zr", 0.2077, 0.3504, 0.7304], ["Zr", 0.8035, 0.767, 0.6593], ["H", 0.0496, 0.0131, 0.233], ["H", 0.7709, 0.6481, 0.2684], ["H", 0.5563, 0.6356, 0.2762], ["H", 0.3836, 0.419, 0.2426], ["H", 0.4243, 0.4116, 0.8702], ["H", 0.6371, 0.4798, 0.8872], ["H", 0.0185, 0.8137, 0.9116], ["H", 0.7231, 0.8155, 0.8951]]}, "definitions": "The barrier for holes is the channel's valence edge less the insulator's, and that for electrons is the insulator's conduction edge less the channel's. By our own rule, the glass's valence edge passes over one filled level for every 20 anions, which in oxides usually puts it 0.2 to 0.7 eV under the highest, and with nitrogen can put it further. Its conduction edge passes over up to as many empty levels that are spread over fewer than ten atoms.", "run_times": ["r²SCAN and HSE06 on the channel in our DFT code, 2 runs (3 to 12 atoms): 24 to 45 s each on 16 vCPUs (AMD EPYC, Intel Xeon).", "melt, quench and vibrations of the glass with PET-MAD, 6 runs (99 atoms): 992 to 1,340 s each on 4 vCPUs (Intel Xeon).", "r²SCAN relaxation of the glass in our DFT code, 6 runs (99 atoms): 78 to 622 s each on 16 vCPUs (AMD EPYC, Intel Xeon).", "levels of the glass in our DFT code, once with HSE06 and twice with dielectric-dependent PBE0, 6 runs (99 atoms): 232 to 508 s each on 16 vCPUs (AMD EPYC, Intel Xeon).", "melt and quench of the film with PET-MAD, 16 runs (133 atoms): 1,274 to 2,651 s each on 4 vCPUs (AMD EPYC, Intel Xeon).", "relaxation of the sheet on the film with PET-MAD and D3, 16 runs (169 atoms): 392 to 756 s each on 4 vCPUs (AMD EPYC, Intel Xeon).", "r²SCAN+rVV10 relaxation of the stack in our DFT code, 16 runs (169 atoms): 79 to 287 s each on 16 vCPUs (AMD EPYC, Intel Xeon)."]}